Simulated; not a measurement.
{"property": "core-level binding energies and their shifts (XPS)", "surface": "Ru(0001), with a quarter layer of O in hcp hollows (2×2)", "species": "Si(nPr)Cl3 (trichloro(propyl)silane), after a reaction on the surface. It is split into C3H7ClSi (bonded to the surface's O and Ru) and 2 × Cl (bonded to the surface's Ru). Within the adsorbate 2 Si–Cl bonds opened. Within the slab 1 Ru–O bond opened.", "structure_from": "r²SCAN+rVV10 in our DFT code relaxed it, after a search with a learned potential. That search was for the whole adsorbate and met this product on the way, so other products may lie lower, and the barrier to it wasn't calculated. In that functional it lies at -2.88 eV from the clean slab and the free adsorbate.", "series": ["Core levels of the products of the adsorption of Si(nPr)Cl3 on metals with adsorbed O, changing the metal, with its usual cover of O", "Core levels of the products of the adsorption of Si(nPr)Cl3 on the metals, nitrides and oxides that meet in selective deposition, changing the surface", "Core levels of the products of the adsorption of Si(nPr)Cl3 on Ru(0001), changing how the surface is ended"], "slab": "The slab was cut from the bulk crystal, with 4 atomic layers. The lowest 2 are held at the bulk's places. Here its cell has 64 Ru, 4 O, Si, 3 C, 7 H and 3 Cl in all, on 1.01 nm², which makes 0.99 of the added species per nm².", "definition": "A binding energy is the energy that takes one electron out of that atom's core shell, with the other electrons relaxed and the nuclei held, as in the main line of an X-ray photoelectron spectrum (XPS). It counts from the Fermi level. For a shift from a gas, the clean face's work function is added. A shift is this line less the other, so that a positive one is a higher binding energy. Its initial-state part is the change in the depth of the shell's Kohn–Sham level without a hole, and its final-state part is the rest, which is negative where the hole is better screened. Satellites, multiplets and vibrations are left out.", "method": "Plane-wave PAW DFT in VASP 6.6.1, in r²SCAN, RPBE and PBEsol, all on that one structure, with a cutoff of 450 eV, real-space projectors, Gaussian smearing of 0.15 eV, a shifted 3×3 mesh, and the Coulomb kernel cut off across the vacuum. The PAW files are Ru, O, Si_GW, C, H and Cl_GW. Each energy is the difference of two self-consistent total energies, with and without the hole (ΔSCF). The hole is spherical and has no spin, and the rest of the core is frozen. The runs have no spin. The electron goes to the Fermi level. Our own classical correction, for a charge and its mirror image with the calculated dipole, takes out the repulsion of the hole's periodic images. Charges are Bader's, from critic2, and count the hole's own. They're only a rough guide to a shift, since a hole makes its atom's basin swell, and the border between two atoms of one element moves easily. So a species' gain of Bader electrons overstates what the hole draws from the slab, most of all where its atom is bonded to the surface. A bond here is a distance within about 0.4 Å of the sum of two covalent radii. For H that is 0.3 Å, so a line's fragment may be named without an H that bridges to the surface.", "scale": "The calculation gives only differences, so each functional is made to match one measured line of each element, which no shift depends on: Si 2p3/2 at 107.1 eV in SiH4 gas (our estimate from the 107.3 eV that Ozaki et al., 2016 give for Si 2p, which we take for the doublet's centre); Cl 2p3/2 at 207.39 eV in HCl gas (as given by Beach, 1985); C 1s at 290.84 eV in CH4 gas (as given by Wang and Chong, 2025); Ru 3d5/2 at 280 eV from the Fermi level in ruthenium (as given by the X-Ray Data Booklet); O 1s at 539.9 eV in H2O gas (as given by Ozaki et al., 2016).", "known_errors": "Our lab check was on faces of metals, clean and with atoms or small molecules. r²SCAN missed 19 measured shifts of the substrate's own top atoms by 0.07 eV on average, or 20% of their mean size (RPBE by 0.06 eV and PBEsol by 0.06 eV), and by 0.1 at most, and had the right sign in 15 of the 15 of 0.2 eV or more. It missed 34 binding energies by 0.20 eV on average, or 0.05% (RPBE by 0.26 eV and PBEsol by 0.27 eV), and by 0.7 at most. In a change of those from one species or surface to another it missed by 0.29 eV, or 23% of the changes' mean size. That met our own marks. It had no case like this one, with such a species on this sort of substrate, so these values' errors may be larger. On the molecules by which we chose the PAW files, r²SCAN's shifts differed on average from those of all-electron PySCF, whose whole core relaxes, by 0.18 eV for Si (7%; 6 molecules; 0.11 eV in the final-state part alone), 0.09 eV for Cl (3%; 7 molecules; 0.03 eV in the final-state part alone), 0.05 eV for C (1%; 10 molecules; 0.03 eV in the final-state part alone), 0.34 eV for Ru (5%; 3 molecules; 0.07 eV in the final-state part alone) and 0.03 eV for O (2%; 8 molecules; 0.05 eV in the final-state part alone). In tests on Al, Cu or Ru, a line moved by 0.02 eV on average and 0.07 at most with the holes twice as far apart, at the same coverage (6 holes, in PBEsol); by 0.01 eV on average and 0.02 at most with a finer k-mesh (6 holes, in PBEsol); by 0.04 eV on average and 0.14 at most with a cutoff of 600 eV and exact projectors (6 holes, in r²SCAN). At the top of a tall species the holes' distance moved one by 0.11 eV. No thicker slab of a metal was tested. No shift of a surface species from a free molecule was checked against measurements, and such a one also has the error of the face's vacuum level. The lines are for this coverage, and include the field of the species in the other cells. In three PBEsol tests outside metals, a quarter of the coverage moved a line by 0.14 to 0.37 eV, or 14 to 27% of the species' change to the vacuum level. A line also depends on its structure: bonds 0.02 Å shorter moved one molecule's Hf 4f by 0.22 eV.", "substrate": {"about": "Its own lines are of a hole in a supercell of 96 atoms of the bulk crystal, at the slab's calculated lattice. The scales' crystals have lattices of their own, so even a pure metal's line can differ a little from the one that sets its scale.", "binding_energy_eV": {"Ru 3d5/2": {"r²SCAN": 279.99, "RPBE": 280.0, "PBEsol": 279.99}}, "clean_face's_work_function_eV": {"r²SCAN": 5.21, "RPBE": 5.02, "PBEsol": 5.3}, "work_function_with_the_species_in_r²SCAN_eV": 4.88}, "lines": [{"line": "Si 2p3/2", "atom": "Si1", "which_is": "Si in C3H7ClSi, bonded to C and Cl, and to O and Ru of the surface", "atoms_like_it_with_itself": 1, "bond_lengths_ang": {"C": [1.86], "Cl": [2.25], "surface O": [1.67], "surface Ru": [2.35]}, "height_over_the_clean_face's_outermost_heavy_atom_ang": 0.9, "binding_energy_eV": {"r²SCAN": 100.22, "RPBE": 100.25, "PBEsol": 100.29}, "shifts": [{"from": "free Si(nPr)Cl3's Si bonded to C and 3 Cl", "eV": {"r²SCAN": -3.47, "RPBE": -3.41, "PBEsol": -3.17}, "initial-state_part_in_r²SCAN_eV": -0.88, "final-state_part_in_r²SCAN_eV": -2.59}], "in_r²SCAN": {"bader_charge_without_and_with_the_hole_e": [2.24, 1.5], "species'_gain_of_bader_electrons_with_the_hole": 1.2, "correction_for_the_hole's_images_already_included_eV": -0.01}}, {"line": "Cl 2p3/2", "atom": "Cl2", "which_is": "Cl, bonded to 3 Ru of the surface", "atoms_like_it_with_itself": 2, "bond_lengths_ang": {"surface Ru": [2.46, 2.52, 2.54]}, "height_over_the_clean_face's_outermost_heavy_atom_ang": 0.8, "binding_energy_eV": {"r²SCAN": 198.46, "RPBE": 198.55, "PBEsol": 198.62}, "shifts": [{"from": "free Si(nPr)Cl3's Cl bonded to Si", "eV": {"r²SCAN": -2.47, "RPBE": -2.48, "PBEsol": -2.2}, "initial-state_part_in_r²SCAN_eV": 0.91, "final-state_part_in_r²SCAN_eV": -3.38}], "in_r²SCAN": {"bader_charge_without_and_with_the_hole_e": [-0.43, 0.0], "species'_gain_of_bader_electrons_with_the_hole": 0.63, "correction_for_the_hole's_images_already_included_eV": -0.01}}, {"line": "C 1s", "atom": "C3", "which_is": "C in C3H7ClSi, bonded to 2 H, C and Si", "atoms_like_it_with_itself": 1, "bond_lengths_ang": {"H": [1.1, 1.1], "C": [1.53], "Si": [1.86]}, "height_over_the_clean_face's_outermost_heavy_atom_ang": 2.5, "binding_energy_eV": {"r²SCAN": 283.63, "RPBE": 283.75, "PBEsol": 283.79}, "shifts": [{"from": "free Si(nPr)Cl3's C bonded to 2 H, C and Si", "eV": {"r²SCAN": -1.76, "RPBE": -1.78, "PBEsol": -1.61}, "initial-state_part_in_r²SCAN_eV": 0.09, "final-state_part_in_r²SCAN_eV": -1.85}], "in_r²SCAN": {"bader_charge_without_and_with_the_hole_e": [-0.69, -1.36], "species'_gain_of_bader_electrons_with_the_hole": 0.72, "correction_for_the_hole's_images_already_included_eV": -0.16}}, {"line": "Cl 2p3/2", "atom": "Cl4", "which_is": "Cl in C3H7ClSi, bonded to Si, and to Ru of the surface", "atoms_like_it_with_itself": 1, "bond_lengths_ang": {"Si": [2.25], "surface Ru": [2.55]}, "height_over_the_clean_face's_outermost_heavy_atom_ang": 1.3, "binding_energy_eV": {"r²SCAN": 198.71, "RPBE": 198.75, "PBEsol": 198.77}, "shifts": [{"from": "free Si(nPr)Cl3's Cl bonded to Si", "eV": {"r²SCAN": -2.23, "RPBE": -2.27, "PBEsol": -2.06}, "initial-state_part_in_r²SCAN_eV": 0.59, "final-state_part_in_r²SCAN_eV": -2.82}], "in_r²SCAN": {"bader_charge_without_and_with_the_hole_e": [-0.66, -0.06], "species'_gain_of_bader_electrons_with_the_hole": 0.65, "correction_for_the_hole's_images_already_included_eV": -0.03}}, {"line": "C 1s", "atom": "C5", "which_is": "C in C3H7ClSi, bonded to 2 H and 2 C", "atoms_like_it_with_itself": 1, "bond_lengths_ang": {"H": [1.09, 1.09], "C": [1.52, 1.53]}, "height_over_the_clean_face's_outermost_heavy_atom_ang": 3.0, "binding_energy_eV": {"r²SCAN": 284.33, "RPBE": 284.44, "PBEsol": 284.44}, "shifts": [{"from": "free Si(nPr)Cl3's C bonded to 2 H and 2 C", "eV": {"r²SCAN": -1.47, "RPBE": -1.48, "PBEsol": -1.31}, "initial-state_part_in_r²SCAN_eV": 0.06, "final-state_part_in_r²SCAN_eV": -1.53}], "in_r²SCAN": {"bader_charge_without_and_with_the_hole_e": [0.05, -1.06], "species'_gain_of_bader_electrons_with_the_hole": 0.64, "correction_for_the_hole's_images_already_included_eV": -0.28}}, {"line": "C 1s", "atom": "C6", "which_is": "C in C3H7ClSi, bonded to 3 H and C", "atoms_like_it_with_itself": 1, "bond_lengths_ang": {"H": [1.09, 1.09, 1.09], "C": [1.52]}, "height_over_the_clean_face's_outermost_heavy_atom_ang": 4.3, "doubt": "With a hole in every cell the work function is under 2 eV, so the species probably draws too many electrons. In one such test, putting the holes twice as far apart cut those by 30%, and the line by 0.11 eV. The hole draws much of an electron from the slab, although it lies over 4 Å above the surface. That state may be weak in a spectrum, whose main line would then lie higher.", "binding_energy_eV": {"r²SCAN": 284.58, "RPBE": 284.83, "PBEsol": 284.74}, "shifts": [{"from": "free Si(nPr)Cl3's C bonded to 3 H and C", "eV": {"r²SCAN": -0.99, "RPBE": -0.88, "PBEsol": -0.77}, "initial-state_part_in_r²SCAN_eV": 0.1, "final-state_part_in_r²SCAN_eV": -1.09}], "in_r²SCAN": {"bader_charge_without_and_with_the_hole_e": [0.02, -1.09], "species'_gain_of_bader_electrons_with_the_hole": 0.64, "correction_for_the_hole's_images_already_included_eV": -0.54}}, {"line": "Ru 3d5/2", "atom": "Ru7", "which_is": "surface Ru bonded to O and 9 Ru, and to Cl of the species", "atoms_like_it_with_itself": 4, "bond_lengths_ang": {"O": [2.03], "Ru": "2.58 to 2.82", "species Cl": [2.49]}, "height_over_the_clean_face's_outermost_heavy_atom_ang": -1.1, "binding_energy_eV": {"r²SCAN": 280.09, "RPBE": 280.08, "PBEsol": 280.09}, "shifts": [{"from": "the substrate's own line", "eV": {"r²SCAN": 0.1, "RPBE": 0.09, "PBEsol": 0.1}, "initial-state_part_in_r²SCAN_eV": 0.18, "final-state_part_in_r²SCAN_eV": -0.08}], "in_r²SCAN": {"bader_charge_without_and_with_the_hole_e": [0.33, 0.01], "range_of_the_like_atoms'_initial-state_shifts_from_this_one_eV": [-0.01, 0.1], "correction_for_the_hole's_images_already_included_eV": 0.0}}, {"line": "O 1s", "atom": "O8", "which_is": "surface O bonded to 2 Ru, and to Si of the species", "atoms_like_it_with_itself": 1, "bond_lengths_ang": {"Ru": [2.13, 2.29], "species Si": [1.67]}, "height_over_the_clean_face's_outermost_heavy_atom_ang": 0.6, "binding_energy_eV": {"r²SCAN": 529.94, "RPBE": 530.0, "PBEsol": 530.19}, "in_r²SCAN": {"bader_charge_without_and_with_the_hole_e": [-1.31, -0.87], "correction_for_the_hole's_images_already_included_eV": -0.01}}, {"line": "Ru 3d5/2", "atom": "Ru9", "which_is": "surface Ru bonded to 9 Ru, and to Cl of the species", "atoms_like_it_with_itself": 3, "bond_lengths_ang": {"Ru": "2.58 to 2.75", "species Cl": [2.55]}, "height_over_the_clean_face's_outermost_heavy_atom_ang": -1.2, "binding_energy_eV": {"r²SCAN": 279.69, "RPBE": 279.72, "PBEsol": 279.74}, "shifts": [{"from": "the substrate's own line", "eV": {"r²SCAN": -0.3, "RPBE": -0.28, "PBEsol": -0.25}, "initial-state_part_in_r²SCAN_eV": -0.24, "final-state_part_in_r²SCAN_eV": -0.06}], "in_r²SCAN": {"bader_charge_without_and_with_the_hole_e": [0.12, -0.17], "range_of_the_like_atoms'_initial-state_shifts_from_this_one_eV": [-0.13, 0.02], "correction_for_the_hole's_images_already_included_eV": 0.0}}, {"line": "Ru 3d5/2", "atom": "Ru10", "which_is": "surface Ru bonded to 9 Ru, and to Si of the species", "atoms_like_it_with_itself": 1, "bond_lengths_ang": {"Ru": "2.55 to 2.80", "species Si": [2.35]}, "height_over_the_clean_face's_outermost_heavy_atom_ang": -1.2, "binding_energy_eV": {"r²SCAN": 279.67, "RPBE": 279.68, "PBEsol": 279.66}, "shifts": [{"from": "the substrate's own line", "eV": {"r²SCAN": -0.32, "RPBE": -0.31, "PBEsol": -0.33}, "initial-state_part_in_r²SCAN_eV": -0.4, "final-state_part_in_r²SCAN_eV": 0.08}], "in_r²SCAN": {"bader_charge_without_and_with_the_hole_e": [-0.31, -0.61], "correction_for_the_hole's_images_already_included_eV": 0.0}}], "agreement_of_the_functionals": {"shifts_whose_sign_they_agree_on": 8, "shifts_whose_sign_they_disagree_on": 0, "other_shifts_within_0.1_eV_of_zero_in_one_or_more": 1, "their_mean_span": "0.16 eV, or 11% of the shifts' mean size"}, "clean_face's_top_atoms'_binding_energies_in_r²SCAN_eV": ["O bonded to 3 Ru, 0.0 Å deep: 530.12", "Ru bonded to O and 9 Ru, 1.1 Å deep: 280.10", "Ru bonded to 9 Ru, 1.2 Å deep: 279.49", "Ru bonded to 12 Ru, 3.2 Å deep: 280.20"], "structure": {"about": "In Å, with z along the outward normal. The atoms with lines are numbered, and the rest of the species and the slab's nearest atoms follow.", "cell_ang": [[10.788, 0.0, 0.0], [-5.394, 9.343, 0.0], [0.0, 0.0, 23.0]], "atoms": ["Si1 0.00 0.00 0.00", "Cl2 -4.09 1.58 -0.06", "C3 -0.88 0.25 1.62", "Cl4 2.13 0.56 0.44", "C5 -1.07 1.69 2.09", "C6 -1.87 1.77 3.39", "Ru7 1.12 3.23 -2.01", "O8 -0.01 -1.63 -0.34", "Ru9 2.46 0.88 -2.07", "Ru10 -0.21 0.96 -2.13", "H -1.37 1.23 4.19", "H -2.86 1.32 3.26", "H -2.01 2.80 3.71", "H -1.59 2.26 1.31", "H -0.10 2.17 2.23", "H -1.85 -0.24 1.49", "H -0.33 -0.34 2.37", "Cl -0.15 4.22 -0.09", "O 2.63 4.05 -0.92", "Ru 1.16 -1.48 -2.11", "Ru -1.51 -1.44 -2.05", "Ru -0.18 5.59 -2.11", "Ru -2.87 0.91 -2.09", "Ru -5.59 0.96 -1.99", "Ru -4.33 3.20 -2.00", "Ru -1.55 1.72 -4.16", "Ru -1.46 3.22 -2.03", "Ru 1.17 1.72 -4.15", "Ru 2.52 -0.65 -4.15", "Ru -0.19 -0.63 -4.17", "Ru 3.87 1.68 -4.11", "Ru -0.18 4.01 -4.14", "Ru 2.52 4.02 -4.17", "Ru 3.76 -1.49 -2.06", "Ru 3.94 3.20 -2.07", "Ru -0.18 -3.74 -2.15", "Ru 2.53 5.68 -2.06", "O -2.92 4.12 -0.96", "O 5.18 -0.78 -0.93"]}, "run_times": ["the ground state of a slab in VASP, in PBEsol and then RPBE and then r²SCAN (82 atoms): 3,056 s on 16 vCPUs (Intel Xeon).", "a core hole of a slab in VASP, in PBEsol and then RPBE and then r²SCAN, 10 runs (82 atoms): 1,365 to 2,646 s each on 16 vCPUs (AMD EPYC, Intel Xeon)."]}